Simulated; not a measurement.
{"formula": "Ce(IO3)3", "space_group": "P2_1/c", "property": "effective masses", "method": {"name": "r²SCAN without spin–orbit coupling or phonons, as the bare bands' conductivity masses, averaged over each edge's carriers at 300 K", "program": "The DFT code and BoltzTraP2 26.3.1"}, "notes": ["A carrier's mass is the harmonic mean over directions.", "The distance to the next band is the least at one k-point, among the states within 0.1 eV of the edge.", "A density-of-states mass is that of one band with both spins which would hold as many carriers.", "Spin–orbit coupling on its heavy atoms can change the masses markedly.", "The moments are held in their order, which a real crystal may have lost at 300 K. Another order, even of nearly the same energy, can halve or double a heavy mass.", "Values are capped at 50 mₑ. A heavier mass is only rough, and the interpolation's noise can make it far too light.", "Coordinates of k are in the reciprocal axes of the conventional cell.", "The remaining notes are on the crystal's structure and ground state.", "r²SCAN leaves the 4f electron of trivalent Ce at the Fermi level, which can make an insulator a metal. A partly filled 4f shell has several states in r²SCAN, and a calculation can end in one that is up to 0.1 eV per atom above the lowest.", "r²SCAN can choose the wrong magnetic order, or give one to a crystal that really has none."], "caution": "Some of these results are doubtful; see the notes after them.", "structure": {"cell": {"a": 8.904, "b": 5.999, "c": 16.895, "beta": 114.64}, "sites": [["Ce", "4e", 0.1388, 0.2341, 0.0993], ["I", "4e", 0.0703, 0.1871, 0.35], ["I", "4e", 0.3601, 0.6387, 0.5226], ["I", "4e", 0.415, 0.5929, 0.8008], ["O", "4e", 0.0613, 0.0488, 0.704], ["O", "4e", 0.0938, 0.0914, 0.4571], ["O", "4e", 0.0939, 0.6097, 0.6703], ["O", "4e", 0.136, 0.6002, 0.4908], ["O", "4e", 0.3321, 0.5912, 0.8822], ["O", "4e", 0.3419, 0.1802, 0.2549], ["O", "4e", 0.3595, 0.0854, 0.9476], ["O", "4e", 0.3724, 0.4968, 0.1331], ["O", "4e", 0.4042, 0.0273, 0.1197]], "relaxed_in": "r²SCAN", "starting_structure": "a measured one from the Crystallography Open Database"}, "values": {"electron_mass_mₑ": 11, "electron_masses_by_direction_mₑ": {"at 12° from the normal to the bc plane": 7.3, "along b": 15, "at 12° from c": 16}, "electron_density_of_states_mass_mₑ": 4.8, "effective_density_of_conduction_states_at_300_K_per_cm3": 2.7e+20, "conduction_bottom_at": "Γ", "distance_to_the_next_conduction_band_of_its_spin_eV": 0.0, "distance_to_the_conduction_bottom_of_the_other_spin_eV": 0.11, "hole_mass_mₑ": "over 50", "hole_masses_by_direction_mₑ": {"along b": "over 50", "at 6° from the normal to the bc plane": "over 50", "at 6° from c": "over 50"}, "hole_density_of_states_mass_mₑ": 23, "effective_density_of_valence_states_at_300_K_per_cm3": 2.8e+21, "valence_top_at": "zone-boundary point k = (0.5, 0, 0)", "distance_to_the_next_valence_band_of_its_spin_eV": 0.0, "distance_to_the_valence_top_of_the_other_spin_eV": "over 3"}, "ground_state": {"method": "r²SCAN", "program": "dft", "energy_above_hull_meV_per_atom": 19, "magnetic_order": "ferromagnetic", "kind_of_order_is_decided_in_this_method": false}, "notes_on_the_results": {"notes": ["The valence band comes within 0.02 eV of its top at Γ too.", "Holes, whose edge lies at the zone-boundary point k = (0.5, 0, 0): 740 mₑ along b, 1500 at 6° from the normal to the bc plane and 2900 at 6° from c, with a harmonic mean of 1300. Their band comes within 0.02 eV of that edge at Γ, where the gap counts as direct. Their density-of-states mass, that of one band with both spins which would hold as many carriers as all their valleys do, is 23.4 mₑ. Two bands of one spin meet at the edge, to within 5 meV. The other spin's edge lies about 3.01 eV lower.", "The gap of these bands, 0.87 eV, is well under HSE06's, 3.15, so their edges may be other states than the real ones, or have other shapes.", "The conduction band may be cerium's 4f, which r²SCAN misplaces.", "The remaining notes are on the crystal's structure and ground state.", "The magnetic order is undecided, since the lowest states are too close to rank with confidence.", "Beside the open 4f shell of trivalent Ce, the gap in r²SCAN usually opens at the 4f levels, and one of this size was typically a third of HSE06's in our tests."], "on_the_method": {"known_error": "We have no test on magnets or on bands as narrow as its electrons' and holes', whose masses depend strongly on the functional, and whose real carriers often hop as small polarons."}}, "run_times": {"this_property": ["r²SCAN single point with band energies, 7 runs (52 atoms, 60 k-points, spin-polarised): from 13 min (bands at 1 k-point) to 20 min (bands at 320 k-points) on 32 vCPUs, summing to 2.0 h.", "BoltzTraP2, band interpolation and Boltzmann transport (52 atoms, 28 bands, 323 irreducible k-points): 18 s on 4 vCPUs (AMD EPYC).", "Together these used 63 vCPU-hours."]}}